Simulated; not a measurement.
{"formula": "Ca3La2Au2", "space_group": "C2/m", "property": "electric field gradients and quadrupole couplings", "method": {"name": "r²SCAN", "program": "dft", "known_error": "These runs use the DFT code's usual PAW data, as the ground state did."}, "notes": ["The gradients are for atoms at rest. Vzz is the tensor's principal value of largest size. A coupling is the size of eQVzz/h, for the isotope's tabulated quadrupole moment Q (Stone, IAEA, INDC(NDS)-0833, 2021). A site's number counts its element's sites in the structure's order.", "Spin–orbit coupling is left out, which can move the gradients at and beside Au. In our tests it moved some heavy elements' by next to nothing, and Bi's in Bi₂Se₃ by over half.", "The gradients are those of the magnetic state, whose order, uneven filling of the orbitals or slight distortion can give a site a gradient or an asymmetry that the structure's symmetry forbids. Where it makes a site's atoms differ, the largest is given. An NQR line leaves out the hyperfine field of that order, which would split it."], "caution": "Some of these results are doubtful; see the notes after them.", "structure": {"cell": {"a": 13.154, "b": 3.94, "c": 9.73, "beta": 116.48}, "sites": [["Ca", "2a", 0, 0, 0], ["Ca", "4i", 0.1181, 0, 0.4334], ["La", "4i", 0.3257, 0, 0.1785], ["Au", "4i", 0.3295, 0, 0.7651]], "relaxed_in": "r²SCAN", "starting_structure": "a calculated one from the Alexandria database"}, "values": {"sites": {"Ca1": {"Vzz_1e21_V_per_m2": -1.82, "asymmetry": 0.95, "isotope": "43Ca", "quadrupole_coupling_size_MHz": 1.79, "highest_NQR_line_MHz": 0.347}, "Ca2": {"Vzz_1e21_V_per_m2": -1.38, "asymmetry": 0.23, "isotope": "43Ca", "quadrupole_coupling_size_MHz": 1.36, "highest_NQR_line_MHz": 0.29}, "La": {"Vzz_1e21_V_per_m2": 5.87, "asymmetry": 0.86, "isotope": "139La", "quadrupole_coupling_size_MHz": 29.2, "highest_NQR_line_MHz": 5.76}, "Au": {"Vzz_1e21_V_per_m2": 19.7, "asymmetry": 0.82, "Vzz_axis": "along b", "isotope": "197Au", "quadrupole_coupling_size_MHz": 261, "highest_NQR_line_MHz": 144}}}, "ground_state": {"method": "r²SCAN", "program": "dft", "energy_above_hull_meV_per_atom": 47, "magnetic_order": "antiferromagnetic"}, "notes_on_the_results": {"notes": ["By Löwdin's projections in the DFT code, Au's d orbitals hold 9.62 electrons, and dxy + dx²−y² − (dxz + dyz)/2 − dz² is 0.00, with z along the axis of Vzz. These counts move charge from anions to cations, so they compare only between sites with like neighbours, and to about 0.03 electron. A positive imbalance makes Vzz more positive, but uneven p orbitals, which aren't counted, often outweigh it.", "The gradient at Au is less sure than the known error says. Those of linear gold(I) were 11 to 38% too small, and those of square-planar gold(III) up to 1.9 mm/s off, most of all where the measured one is near zero.", "At Ca1, Ca2 and La, a coarser mesh of k-points may change the gradient by up to a quarter, or by 0.04 × 10²¹ V/m² where it is small.", "Where the asymmetry is near 1, Vzz's sign and axis say little.", "The remaining notes are on the crystal's structure and ground state.", "Only some starts reach its moments, and DFT often gives such a metal moments that the real one lacks, so this one's may not be real."]}, "run_times": {"this_property": ["r²SCAN single point with electric field gradients (14 atoms, 432 k-points, spin-polarised): 4.5 min on 16 vCPUs (Intel Xeon).", "r²SCAN single point with electric field gradients on a coarser k-mesh as a check (14 atoms, 225 k-points, spin-polarised): 4.0 min on 16 vCPUs (Intel Xeon).", "r²SCAN single point, 2 runs (14 atoms, 225 k-points, spin-polarised): 3.4 to 9.1 min each on 16 vCPUs (AMD EPYC).", "Together these used 5.6 vCPU-hours."]}}